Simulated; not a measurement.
{"formula": "P2TeO6F2", "space_group": "P-3", "property": "lattice thermal conductivity", "of": {"temperature_K": 300}, "method": {"name": "harmonic phonons by finite displacements in r²SCAN+rVV10", "program": "Our DFT code for the forces and phonopy 4.13 for the interpolation, with our own scripts for the force constants and sums", "known_error": "In our tests of r²SCAN, 11 of 136 crystals with a measured structure had an imaginary mode, and in 7 crystals whose lowest mode was at 20i to 73i cm⁻¹, VASP's lay within 9 cm⁻¹ of it."}, "notes": ["The values leave out spin–orbit coupling.", "The remaining notes are on the crystal's structure and ground state.", "The gap in r²SCAN+rVV10 is typically 20 to 30% too narrow, by our tests.", "With spin–orbit coupling a gap in r²SCAN+rVV10 is usually too narrow, so it needn't be nearer the real one than the gap without."], "caution": "Some of these results are doubtful; see the notes after them.", "structure": {"cell": {"a": 5.115, "c": 6.821}, "sites": [["P", "2d", "1/3", "2/3", 0.2451], ["Te", "1a", 0, 0, 0], ["O", "6g", 0.0611, 0.3679, 0.1848], ["F", "2d", "1/3", "2/3", 0.4712]], "relaxed_in": "r²SCAN+rVV10", "starting_structure": "a calculated one from the Alexandria database"}, "values": {"conductivity_W_per_m_K": null}, "ground_state": {"method": "r²SCAN+rVV10", "program": "our DFT code", "energy_above_hull_meV_per_atom": 24, "magnetic_order": "none"}, "notes_on_the_results": {"notes": ["No conductivity was calculated, since the Boltzmann equation needs every phonon to be real.", "There are imaginary modes at 4 of the 4 wavevectors that were calculated. The lowest calculated mode is 96i cm⁻¹ at M. It has 60% of its kinetic energy on O, 20% on P and 16% on F. O moves furthest. So the crystal would distort at 0 K, unless zero-point motion prevents it. Heat can make such a structure stable, which harmonic phonons can't show."]}, "run_times": {"this_property": ["Our DFT code, r²SCAN+rVV10 single point, 13 runs (11 atoms, 72 k-points): 8 to 17 s each on 4 vCPUs (AMD EPYC), summing to 3.2 min.", "Our DFT code, r²SCAN+rVV10 single point, 42 runs (22 atoms, 36 k-points): 8 to 14 s each on 16 vCPUs (AMD EPYC), summing to 6.9 min.", "Our DFT code, r²SCAN DFPT permittivity and Born charges with their ground state (11 atoms, 72 k-points, further k-points of its own for the field's response): 8 s on 16 vCPUs (AMD EPYC).", "phonopy, phonon spectrum and thermal properties from given force constants (11 atoms): 5 s on 4 vCPUs (AMD EPYC).", "phonopy, phonon density of states from given force constants (11 atoms): 3 s on 4 vCPUs (AMD EPYC).", "Together these used 2.1 vCPU-hours."]}}